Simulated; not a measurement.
{"formula": "Zn2SiO5", "space_group": "Imm2", "property": "core-level binding energy in X-ray photoemission", "of": {"line": "Si 2p3/2"}, "method": {"name": "HSE06 without the valence electrons' spin–orbit coupling, with a core electron taken out of one atom in a supercell of 64 atoms, and the valence electrons relaxed (ΔSCF)", "program": "dft", "known_error": "In our tests without moments, this calculation in HSE06 missed 25 measured lines of B to Ti by 0.45 eV on average, mostly on the low side."}, "notes": ["The hole leaves the supercell charged. The DFT code adds 0.76 eV for its periodic images, with the electrons' permittivity of 2.7 to 2.9 that it gives in r²SCAN.", "Counted from the valence band's top, an energy tells as much of that top as of the atom's charge, and a spectrum that is counted from the Fermi level would lie higher.", "The energies are the calculation's own, with no measured line to set their scale. In the supercell, the DFT code's search for a lower state of the electrons was off. Satellites, vibrations and surfaces are left out.", "The remaining notes are on the crystal's structure and ground state.", "The gap in r²SCAN is typically 20 to 30% too narrow, by our tests."], "values": {"binding_energy_from_the_valence_band_top_eV": 99.4, "counted_from": "the valence band's top"}, "structure": {"cell": {"a": 7.685, "b": 11.145, "c": 5.067}, "sites": [["Zn", "8e", 0.2239, 0.1546, 0], ["Si", "4d", 0, 0.1375, 0.4896], ["O", "2a", 0, 0, 0.379], ["O", "2b", 0, 0.5, 0.3185], ["O", "4c", 0.3478, 0, 0.9862], ["O", "4d", 0, 0.1441, 0.8091], ["O", "8e", 0.1731, 0.1994, 0.3671]], "relaxed_in": "r²SCAN", "starting_structure": "a calculated one from the Alexandria database"}, "ground_state": {"method": "r²SCAN", "program": "dft", "energy_above_hull_meV_per_atom": 116, "magnetic_order": "none"}, "notes_on_the_results": {"notes": ["The same calculation in plain r²SCAN gives 102.13 eV. Part of that difference is the core's own, and alike in all of the element's crystals."]}, "run_times": {"this_property": ["HSE06 single point (16 atoms, 32 k-points): 16 s on 16 vCPUs (AMD EPYC).", "r²SCAN DFPT permittivity and Born charges with their ground state (16 atoms, 96 k-points, further k-points of its own for the field's response): 31 s on 16 vCPUs (Intel Xeon).", "pydefect, image-charge correction: 2 s on 4 vCPUs (AMD EPYC).", "HSE06 ΔSCF core-level binding energy from a ground state and a spin-polarised core-hole run (64 atoms, 8 k-points): 28 min on 16 vCPUs (Intel Xeon).", "r²SCAN single point (16 atoms, 32 k-points): 23 s on 4 vCPUs (Intel Xeon).", "r²SCAN ΔSCF core-level binding energy from a ground state and a spin-polarised core-hole run (64 atoms, 8 k-points): 1.9 min on 16 vCPUs (Intel Xeon).", "Together these used 8.3 vCPU-hours."]}}